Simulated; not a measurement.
{"fragment": "SiC", "formula": "SiC", "face": "Ru(10-15)", "about": "Part of a survey of atoms and small clusters of C, B, Si and P, some with N or O, which a precursor or co-reactant might leave in the thermal atomic layer deposition of Ru on itself. The slab was cut from the crystal at rev-vdW-DF2's lattice (a = 2.711, c = 4.276 Å), and is 7.2 Å thick, with its lowest 50% of atoms held. It has narrow (0001) terraces, between steps of both close-packed sorts. In rev-vdW-DF2's tests of this slab with Cl, CO and an adatom, a finer k-mesh than the energies' moved an energy of adsorption by up to 0.01 eV (0.6%), a wider cell (where the site was the same) by 0.01 eV (0.6%), and more held layers by 0.13 eV (7.0%), where the percentages are of those energies' mean size.", "method": "Plane-wave PAW DFT. rev-vdW-DF2 made the structures and vibrations, from starts that learned potentials proposed, and r²SCAN+rVV10, optB88-vdW and RPBE are single points on those structures. optB88-vdW is close kin to rev-vdW-DF2, so their agreement shows little, and RPBE has no dispersion, so it binds large fragments too weakly. A star marks what is adsorbed. Each fragment is alone in its cell on a clean face, where a film that grows is crowded and rough. Energies are electronic, with no zero-point energy unless they say so. The slab is Ru80, with its lowest 40 atoms held, in a cell of 1.35 nm² by 22.5 Å, with a dipole correction. Its k-mesh is 2×2 shifted for structures and 3×3 for energies, which are extrapolated from a Gaussian smearing of 0.2 eV. Each energy had a search for lower electronic states. rev-vdW-DF2's also tested for a magnet, and the other methods have spin only where it found one. Free molecules and solids were relaxed in rev-vdW-DF2 too, in cells and meshes of their own, and each method has one cutoff for them and the slab. Atoms count as bonded within 1.22 times the sum of their covalent radii plus 0.1 Å, and hollows of different stacking aren't told apart. Wavenumbers are with the slab held still, so by the reduced mass the stretch of a bond to one of its atoms is too low, by up to about half where that atom is much the lighter.", "search": "The learned potential PET-MAD relaxed 40 starts, which were made by docking it at random sites. It then tried 16 changes to the lowest. Another learned potential relaxed 48 more starts. DFT relaxed 5 of the proposed structures.", "known_errors": ["Against 9 binding energies of H, O and small molecules on Ru, Rh and Ir, derived from measurements, the mean absolute error was 0.33 eV (29% of the mean size) in rev-vdW-DF2, 0.49 (43%) in r²SCAN+rVV10, 0.33 (29%) in optB88-vdW and 0.29 (25%) in RPBE. In rev-vdW-DF2, all of them were too strong. RPBE's error is mostly that of NH₃ and two alkanes, which it binds too weakly or not at all. In rev-vdW-DF2, 7 differences between them of over 0.2 eV (0.61 on average) were 25% off, and 100% had the right sign. So rev-vdW-DF2 missed our pass mark (0.2 eV and 25%, with differences under 50% off and 85% right in sign). Trends between faces are barely tested. No measured case had a halogen, a precursor or a large ligand, or was on Mo or a compound.", "No measured case had B, Si, P, a bare cluster or a C–C scission, and the error in an energy of formation grows with each atom.", "A random 75 early fragments were searched again, about three times as hard and from another seed. In rev-vdW-DF2 that found a state over 0.1 eV lower (3% of a mean formation energy) in 6 of them, by at most 0.8 eV. The larger ones among them had had about 50 to 65 starts on PET-MAD, where later ones have 112."], "first_starts_that_became_something_else_on_PET-MAD": {"C* + Si*": 5}, "formation_energy_eV": {"reaction": "CH4(g) + SiH4(g) → SiC* + 4 H2(g)", "rev-vdW-DF2": -0.34, "r²SCAN+rVV10": -0.25, "optB88-vdW": -0.07, "RPBE": 0.43, "range": "0.77 eV, 283% of their mean size (0.27 eV without RPBE)", "signs": "differ, but only by RPBE's"}, "in_rev-vdW-DF2": {"bonded": "C to 4 Ru; Si to 5 Ru", "bonds_to_the_slab_Å": {"C1–Ru(s)": [1.98, 2.0, 2.06, 2.26], "Si2–Ru(s)": [2.44, 2.45, 2.46, 2.81, 2.88]}, "own_bonds_Å": {"C1–Si2": 2.0}, "bader_charge_e": -0.33, "bader_charges_e": {"C1": -1.08, "Si2": 0.75}, "work_function_eV": {"clean": 4.87, "with_it": 4.94}, "d_band_centre_of_the_bonded_atoms_when_clean_eV": -1.52, "largest_move_of_a_slab_atom_Å": 0.13, "wavenumbers_cm-1": "158 252 271 369 508 602", "poses_and_their_eV_above_it_on_the_structures_mesh": [["C to 3 Ru; Si to 5 Ru", -0.01], ["C to 4 Ru; Si to 5 Ru", 0.0], ["C to 3 Ru; Si to 4 Ru", 0.11], ["C to 2 Ru; Si to 5 Ru", 0.17], ["C to 2 Ru; Si to 5 Ru", 0.24]], "structure_Å": "C1 0.00 0.00 0.00; Si2 -0.42 1.84 0.66; Ru(s) 0.27 1.51 -1.66; Ru(s) 0.53 -1.24 -1.56; Ru(s) -1.84 -0.11 -0.78; Ru(s) 1.96 0.31 0.11; Ru(s) -2.17 2.64 -0.84; Ru(s) 1.64 3.04 0.07"}, "run_times": ["a search for a fragment's poses with the learned potential PET-MAD (82 atoms): 148 s on 16 vCPUs (AMD EPYC).", "relaxations with a learned potential, and not DFT (82 atoms): 9 s on one shared H100.", "rev-vdW-DF2 relaxation of a slab, 6 runs (80 to 82 atoms): 45 to 313 s each on 16 vCPUs (AMD EPYC, Intel Xeon).", "rev-vdW-DF2 single point on a slab, with a search for lower electronic states, 4 runs (80 to 82 atoms): 29 to 407 s each on 16 vCPUs (AMD EPYC).", "r²SCAN+rVV10 single point on a slab, with a search for lower electronic states, 2 runs (80 to 82 atoms): 156 to 798 s each on 16 vCPUs (AMD EPYC, Intel Xeon).", "optB88-vdW single point on a slab, with a search for lower electronic states, 2 runs (80 to 82 atoms): 54 to 74 s each on 16 vCPUs (AMD EPYC).", "RPBE single point on a slab, with a search for lower electronic states, 2 runs (80 to 82 atoms): 37 to 62 s each on 16 vCPUs (AMD EPYC, Intel Xeon).", "rev-vdW-DF2 force constants of an adsorbate by finite differences in the DFT code (82 atoms): 300 s on 16 vCPUs (AMD EPYC)."]}